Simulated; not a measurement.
{"formula": "Ti4SnC2As", "space_group": "P-6m2", "property": "optical response and colour of a metal", "method": {"name": "r²SCAN", "program": "dft", "known_error": "In our tests on 21 metals, its reflectance near 633 nm missed the measured one by 4 percentage points in the median, but by 19 to 28 in copper, TiN and AuAl₂, and in an earlier test by 38 in VN."}, "notes": ["The spectrum is that of independent particles, without local fields or spin–orbit coupling. The free electrons' damping isn't calculated, but taken as 0.1 eV. The transitions between bands are smeared by 0.1 eV, and their lifetimes, which would smooth peaks and dips, are left out.", "A reflectance is a flat surface's at normal incidence, and the colour is that of its mirror reflection in daylight. They and ε are means over polarisations. The film is free-standing and has that mean ε, and the sunlight is AM1.5G. The sphere is far smaller than the wavelength, and a value for a range is a mean over photon energy. The dip is the lowest clear local minimum from 390 to 750 nm, and its place is only rough.", "The lowest plasmon is taken as the first energy at which ε₁ rises through zero with an ε₂ under 2, or under 5 if that zero is sharp. The strongest peak of energy loss can lie far higher. Over 8 eV ε₁ often grazes zero, so the plasmon can be many eV wide, and another zero could have counted. Its energy hasn't been tested against measurement."], "structure": {"cell": {"a": 3.189, "c": 12.791}, "sites": [["Ti", "2g", 0, 0, 0.3566], ["Ti", "2h", "1/3", "2/3", 0.1812], ["Sn", "1a", 0, 0, 0], ["C", "2i", "2/3", "1/3", 0.2668], ["As", "1d", "1/3", "2/3", 0.5]], "relaxed_in": "r²SCAN", "starting_structure": "a calculated one from the Open Quantum Materials Database"}, "values": {"unscreened_plasma_energy_of_free_electrons_eV": 3.14, "least_unscreened_plasma_energy_over_polarisations_eV": 1.55, "polarisation_of_plasmon_and_onset": "across c", "lowest_plasmon_eV": 19.71, "interband_onset_eV": null, "reflectance_percent": {"450 nm": 43, "550 nm": 46, "633 nm": 48, "650 nm": 50}, "permittivity_at_633_nm": {"ε1": 2.2, "ε2": 15}, "dip_in_reflectance": {"wavelength_nm": 450, "reflectance_percent": 43}, "interband_ε2": {"0.5 eV": 54, "0.75 eV": 38, "1 eV": 32, "1.25 eV": 28, "1.5 eV": 28, "2 eV": 15, "3 eV": 16, "5 eV": 12}, "colour_CIELAB": {"L*": 74, "a*": -1, "b*": 2, "C*": 2}, "sunlight_absorbed_by_an_opaque_piece_percent": 47, "daylight_through_a_10_nm_film_percent": 28, "width_of_hyperbolic_range_eV": 0.0, "absorption_of_a_small_sphere_in_water_um2_per_um3": {"400 to 700 nm": 13, "700 to 1350 nm": 5.0}, "mean_interband_ε2_from_800_to_2500_nm": 34}, "ground_state": {"method": "r²SCAN", "program": "dft", "energy_above_hull_meV_per_atom": 20, "magnetic_order": "none"}, "notes_on_the_results": {"notes": ["The free electrons' plasma energy is 3.14 eV (3.7 across c and 1.5 along c). The plasmon is given for light polarised across c, where the crystal conducts best. That polarisation's ε₁ first rises through zero at 0.78 eV, but with an ε₂ of 35 that is too damped to count as a plasmon. The lowest zero that is sharp, or has little loss, is the plasmon at 19.71 eV.", "For light polarised across c, the ε₂ of the transitions between bands is already over 1 at 0.3 eV, the lowest energy that is looked at, so no onset is given. A clear window, in which it stays under 1 just above the plasmon, is looked for only where the plasmon lies under 5 eV.", "At 633 nm, by axis, ε is −0.38 + 15i across c and 7.3 + 16i along c. Depending on the polarisation, it reflects 49% across c and 44% along c, a contrast of 5 points.", "The absorption of a small sphere of it in water has no strong, clear peak between 0.5 and 5 eV, but rises to 43 μm² per μm³ by 5 eV. The sphere's plasmon needs ε₁ near −3.5 and a small ε₂.", "From 3.95 eV to 5.24 eV, ε₁ is negative for one polarisation and positive for another, and that is the widest of several such stretches. But to count as hyperbolic it has to be larger in size than ε₂ in both, and no such range is 0.05 eV wide. Within that stretch it comes nearest at 5.04 eV, where ε is −3.7 + 10i across c and 4.5 + 15i along c."]}, "run_times": {"this_property": ["r²SCAN single point with independent-particle optics (8 atoms, 784 k-points, 100 bands, k·p interpolation between the k-points): 68 s on 4 vCPUs (AMD EPYC)."]}}